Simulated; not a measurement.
{"material": "amorphous SiO₂/largely crystalline HfO₂ with an oxide layer of 50% Ge and 50% Pm", "family": "dipole layers between amorphous silica and largely crystalline hafnia", "design": {"dopant": "Pm", "codopant": "Ge", "share": 50}, "added_cations_1e14_per_cm2": {"Ge": 3.63, "Pm": 3.63}, "method": "Learned potentials made this structure. NEP89 quenched the two films, and PET-MAD relaxed them, and then, with every mass set to 25 u, melted the middle of the stack at 5000 K, held it at 3200 K for 4.5 ps, cooled it to 1400 K in 9 ps and then to 100 K, and relaxed it. r²SCAN in our DFT code at 500 eV (PAW, Γ point, dipole correction) then relaxed it for up to 12 steps, towards 0.12 eV/Å. Atoms tagged 0 stayed where the potentials put them, and those tagged 2 moved as one body. The undoped stacks' and crystalline oxides' values were calculated beforehand in our DFT code, with the same PAW files. A threshold shift is the vacuum step of a blank, which is the same stack with a layer of HfO₂, less this stack's. The learned potential is poor for open 4f shells, so it melted La in place of Pm, and only the DFT relaxation tells the two apart. There Pm is trivalent, with its 4f electrons held in the core, so their levels are left out of the gap.", "check_against_measurements": "This method missed its check: for six elements, differences between mean shifts were 0.32 V off, where 0.25 was allowed and predicting no change gives 0.44. That supports a large change's direction, and not its size. The other quantities are unchecked. No measured shift was compared for Ge. No measured shift was compared for Pm.", "limits": "There is no silicon channel, gate metal or fixed charge, and the layer was put at the interface by hand. The potentials have no explicit long-range electrostatics. PET-MAD's energies favour large dipoles more than r²SCAN's do, so it probably exaggerates differences between layers. The slab's free faces can set its gap. The melt's height is fixed by an assumed volume for each oxide, which the added thickness mostly repeats.", "note": "This is one small glass. Its step scatters from glass to glass by 0.6 to 1.2 V, depending on the layer, so only the mean of many is a prediction. A state's shares are as our DFT code divides it among the atoms, and another division would give other shares.", "caution": "Some of these results are doubtful; see the notes after them.", "zero_of_the_shifts": "The blank only adds HfO₂ to HfO₂, which should shift nothing, yet its vacuum step lies 0.26 ± 0.05 V from that of the stack with no layer, for an unknown cause. So the zero of these shifts is unsure by about that much, and those from the blank were mostly more negative than the measured ones. This layer's mean shift is negative from the blank and positive from the stack with no layer, so the calculation doesn't show which way it moves a threshold.", "threshold_shift_of_all_cells_V": {"mean": -0.233, "standard_error": 0.072, "cells": 126, "mean_from_the_stack_with_no_layer": 0.036}, "r2SCAN": {"vacuum_step_hafnia_less_silica_eV": -0.258, "slab_gap_eV": 4.018, "highest_filled_state_shares": {"Si": 0.0, "O": 0.95, "Hf": 0.05, "Pm": 0.0, "Ge": 0.0}, "lowest_empty_state_shares": {"Si": 0.19, "O": 0.63, "Hf": 0.04, "Pm": 0.04, "Ge": 0.11}, "threshold_shift_V": -1.215, "largest_force_left_eV_per_angstrom": 1.255, "dopants": {"Ge": {"effective_coordination_number": 3.97, "oxygen_bond_angstrom": 1.752, "share_of_its_oxygens_on_Si": 0.5, "share_of_its_oxygens_on_Hf": 0.31}, "Pm": {"effective_coordination_number": 4.77, "oxygen_bond_angstrom": 2.337, "share_of_its_oxygens_on_Si": 0.25, "share_of_its_oxygens_on_Hf": 0.56}}, "Si_O_Si_bridges": 43, "oxygens_on_one_Si": 10, "O_O_bonds": 0}, "structure_from_the_learned_potentials": {"cell_angstrom": [10.5, 10.5, 29.0], "elements": "Si Si O O O O O Si O O Si O O O Si O O O Si O O Si Si O O O O Si O O O O Si O Si O Si O Si O O O O O Si O Si Si Si O O Si Si O O O O O O Si O O O O O Si O Si Si O Si O O O O Hf O Hf Hf Hf O O O O O O Hf Hf Hf O O O Hf Hf Hf O O O O O Hf O O O O Hf Hf O O Hf O Hf O O O Hf Hf O O O Hf Hf O O Hf O Hf Hf O Hf O Hf O O O O O O O O O O O O O O O O O Pm O O O O Pm O O Ge Pm Ge Ge Ge O O O Pm", "tags": "0001110101000000110010010001101100011110110111111000000001011011000101102221221221121121121221121121222211112222121212121211112221221111111122221111111111111111111111", "positions_angstrom": [[7.484, 8.54, 6.083], [7.099, 0.85, 6.072], [1.597, 6.34, 5.74], [4.475, 4.173, 18.029], [3.709, 3.294, 12.49], [6.177, 10.314, 12.442], [4.735, 9.194, 8.749], [5.551, 7.055, 12.5], [6.748, 2.186, 5.205], [10.273, 0.867, 11.213], [2.865, 2.581, 6.208], [6.34, 3.605, 7.316], [8.898, 7.745, 6.13], [1.711, 3.65, 5.771], [1.023, 4.974, 6.382], [5.766, 0.5, 6.971], [1.747, 7.407, 12.564], [7.804, 4.681, 12.074], [5.43, 6.338, 5.846], [4.28, 2.982, 5.568], [5.883, 3.184, 11.215], [6.027, 9.98, 8.222], [9.657, 0.68, 7.902], [8.524, 2.874, 10.403], [5.428, 6.012, 7.462], [2.886, 7.628, 7.697], [1.308, 4.886, 7.984], [4.566, 4.147, 11.35], [1.293, 6.37, 10.301], [9.919, 5.189, 6.19], [6.595, 10.336, 9.74], [8.382, 9.543, 11.4], [6.574, 5.019, 8.098], [10.076, 2.051, 8.696], [5.82, 3.424, 5.775], [1.196, 3.253, 10.062], [6.803, 9.506, 11.154], [4.445, 2.463, 19.937], [1.561, 7.83, 11.045], [6.456, 7.503, 5.417], [3.092, 1.666, 10.48], [9.808, 4.8, 9.588], [7.07, 8.876, 7.631], [4.473, 8.156, 13.107], [7.297, 3.865, 10.791], [6.714, 4.882, 9.673], [8.272, 3.887, 13.44], [2.996, 1.816, 12.118], [9.729, 9.939, 10.639], [3.097, 2.569, 7.807], [2.08, 8.963, 5.611], [1.762, 10.338, 6.442], [2.645, 7.499, 6.093], [8.332, 1.097, 7.091], [2.472, 10.2, 7.885], [7.482, 9.965, 5.271], [10.321, 6.966, 8.141], [2.68, 8.609, 10.141], [4.007, 6.961, 5.403], [0.484, 5.796, 9.052], [6.393, 6.493, 13.781], [2.395, 1.121, 5.687], [9.49, 10.065, 9.043], [3.701, 4.115, 9.955], [0.201, 0.15, 6.771], [9.241, 6.435, 7.02], [7.943, 5.784, 7.711], [10.041, 3.193, 9.775], [3.154, 8.936, 8.619], [0.242, 8.747, 10.916], [2.712, 2.897, 9.429], [5.884, 4.93, 5.119], [5.691, 4.15, 21.865], [5.693, 7.65, 21.858], [8.218, 0.656, 22.059], [0.553, 7.486, 19.684], [8.216, 7.654, 22.056], [4.434, 0.65, 23.442], [5.637, 0.748, 19.688], [9.684, 4.152, 23.454], [2.964, 7.647, 22.049], [6.64, 0.916, 17.93], [4.273, 7.75, 18.459], [0.444, 0.663, 21.861], [1.539, 1.006, 18.091], [9.984, 4.854, 17.684], [4.436, 4.148, 23.448], [0.374, 4.237, 19.642], [8.328, 5.968, 18.27], [5.724, 2.402, 23.822], [7.171, 2.976, 14.107], [0.44, 4.15, 21.871], [9.684, 7.653, 23.443], [8.152, 2.237, 18.309], [5.724, 4.131, 19.691], [3.285, 2.396, 23.877], [1.683, 2.429, 20.233], [9.76, 2.549, 19.514], [0.476, 9.405, 23.805], [6.944, 2.355, 20.201], [1.853, 9.401, 22.338], [0.442, 7.649, 21.86], [2.968, 0.653, 22.052], [3.286, 9.398, 23.863], [1.805, 5.876, 20.223], [3.0, 2.379, 18.54], [1.126, 5.411, 16.55], [0.513, 6.616, 15.143], [8.535, 5.908, 23.876], [9.688, 0.654, 23.445], [5.695, 0.66, 21.863], [1.848, 2.4, 22.351], [9.056, 0.078, 18.981], [5.724, 9.401, 23.81], [3.563, 2.023, 16.485], [7.1, 5.902, 22.347], [3.684, 0.039, 16.58], [8.216, 4.153, 22.068], [2.214, 9.708, 15.767], [3.286, 5.903, 23.874], [5.746, 7.592, 19.744], [7.103, 9.405, 22.346], [6.44, 9.461, 20.262], [9.817, 0.437, 14.019], [0.438, 0.742, 19.661], [1.889, 4.119, 18.22], [4.433, 7.647, 23.437], [1.848, 5.897, 22.35], [8.537, 9.404, 23.874], [3.305, 5.995, 18.539], [0.475, 5.905, 23.822], [7.1, 2.404, 22.353], [8.628, 9.61, 16.382], [1.819, 4.25, 14.992], [1.226, 9.376, 20.14], [5.106, 10.259, 15.068], [4.574, 5.789, 20.09], [9.704, 5.903, 19.93], [7.311, 4.124, 18.294], [7.029, 5.949, 20.049], [8.536, 2.403, 23.881], [5.724, 5.902, 23.814], [0.476, 2.4, 23.824], [2.965, 4.149, 22.065], [9.671, 7.901, 18.251], [9.684, 3.122, 12.98], [7.731, 6.297, 16.352], [1.513, 6.923, 17.984], [3.551, 0.475, 12.815], [4.139, 4.074, 15.579], [8.787, 7.98, 14.054], [8.728, 2.126, 16.493], [3.211, 5.804, 16.48], [1.56, 2.078, 12.806], [7.597, 0.851, 15.179], [4.809, 5.69, 11.877], [7.209, 7.963, 18.339], [8.464, 9.189, 18.045], [0.83, 5.358, 13.276], [10.416, 1.513, 12.849], [4.759, 9.861, 13.394], [7.968, 6.633, 14.675], [6.306, 7.932, 11.316], [8.929, 5.146, 14.239], [4.019, 0.301, 18.566], [0.142, 8.916, 15.187]]}, "structure_after_r2SCAN": {"cell_angstrom": [10.5, 10.5, 29.0], "elements": "Si Si O O O O O Si O O Si O O O Si O O O Si O O Si Si O O O O Si O O O O Si O Si O Si O Si O O O O O Si O Si Si Si O O Si Si O O O O O O Si O O O O O Si O Si Si O Si O O O O Hf O Hf Hf Hf O O O O O O Hf Hf Hf O O O Hf Hf Hf O O O O O Hf O O O O Hf Hf O O Hf O Hf O O O Hf Hf O O O Hf Hf O O Hf O Hf Hf O Hf O Hf O O O O O O O O O O O O O O O O O Pm O O O O Pm O O Ge Pm Ge Ge Ge O O O Pm", "tags": "0001110101000000110010010001101100011110110111111000000001011011000101102221221221121121121221121121222211112222121212121211112221221111111122221111111111111111111111", "positions_angstrom": [[7.484, 8.54, 6.083], [7.099, 0.85, 6.072], [1.597, 6.34, 5.74], [5.335, 4.263, 17.615], [3.829, 3.117, 12.442], [6.241, 10.216, 12.375], [4.735, 9.194, 8.749], [5.656, 7.016, 12.476], [6.748, 2.186, 5.205], [10.24, 0.844, 11.106], [2.865, 2.581, 6.208], [6.34, 3.605, 7.316], [8.898, 7.745, 6.13], [1.711, 3.65, 5.771], [1.023, 4.974, 6.382], [5.766, 0.5, 6.971], [1.73, 7.634, 12.563], [7.841, 4.628, 12.092], [5.43, 6.338, 5.846], [4.28, 2.982, 5.568], [5.946, 3.122, 11.151], [6.027, 9.98, 8.222], [9.657, 0.68, 7.902], [8.54, 2.88, 10.352], [5.428, 6.012, 7.462], [2.886, 7.628, 7.697], [1.308, 4.886, 7.984], [4.621, 4.055, 11.328], [1.319, 6.393, 10.327], [9.919, 5.189, 6.19], [6.614, 10.336, 9.712], [8.394, 9.391, 11.306], [6.574, 5.019, 8.098], [10.076, 2.051, 8.696], [5.82, 3.424, 5.775], [1.218, 3.23, 10.052], [6.813, 9.428, 11.081], [5.343, 2.657, 19.562], [1.582, 7.897, 11.014], [6.456, 7.503, 5.417], [3.111, 1.602, 10.412], [9.853, 4.81, 9.629], [7.07, 8.876, 7.631], [4.566, 8.063, 13.122], [7.336, 3.863, 10.778], [6.725, 4.892, 9.674], [8.308, 3.793, 13.452], [3.045, 1.677, 12.057], [9.702, 9.91, 10.564], [3.097, 2.569, 7.807], [2.08, 8.963, 5.611], [1.762, 10.338, 6.442], [2.645, 7.499, 6.093], [8.332, 1.097, 7.091], [2.472, 10.2, 7.885], [7.482, 9.965, 5.271], [10.321, 6.966, 8.141], [2.738, 8.619, 10.141], [4.007, 6.961, 5.403], [0.507, 5.813, 9.068], [6.679, 6.603, 13.68], [2.395, 1.121, 5.687], [9.425, 10.042, 8.979], [3.718, 4.083, 9.969], [0.201, 0.15, 6.771], [9.241, 6.435, 7.02], [7.943, 5.784, 7.711], [10.067, 3.19, 9.775], [3.154, 8.936, 8.619], [0.267, 8.751, 10.717], [2.723, 2.866, 9.43], [5.884, 4.93, 5.119], [6.632, 4.348, 21.364], [6.634, 7.849, 21.357], [9.16, 0.855, 21.558], [1.544, 7.714, 19.118], [9.157, 7.853, 21.555], [5.375, 0.848, 22.941], [6.497, 0.948, 19.204], [10.625, 4.351, 22.953], [3.905, 7.845, 21.548], [7.497, 1.183, 17.445], [5.343, 7.862, 17.832], [1.385, 0.861, 21.36], [2.408, 1.146, 17.559], [10.819, 4.918, 17.28], [5.377, 4.346, 22.947], [1.294, 4.461, 19.181], [9.193, 6.045, 17.841], [6.665, 2.6, 23.321], [7.065, 3.052, 14.145], [1.381, 4.348, 21.37], [10.626, 7.852, 22.942], [9.077, 2.446, 17.817], [6.614, 4.3, 19.233], [4.226, 2.594, 23.376], [2.612, 2.599, 19.719], [10.69, 2.754, 19.043], [1.417, 9.603, 23.304], [7.87, 2.527, 19.693], [2.794, 9.599, 21.837], [1.383, 7.847, 21.359], [3.909, 0.851, 21.551], [4.227, 9.596, 23.362], [2.74, 6.075, 19.717], [3.979, 2.658, 18.112], [1.978, 5.489, 16.109], [0.84, 6.717, 15.12], [9.476, 6.106, 23.375], [10.629, 0.852, 22.944], [6.636, 0.858, 21.362], [2.79, 2.598, 21.85], [9.951, 0.355, 18.471], [6.665, 9.599, 23.309], [4.164, 2.236, 15.966], [8.041, 6.101, 21.846], [3.817, 0.266, 16.311], [9.157, 4.352, 21.567], [2.562, 9.791, 15.239], [4.227, 6.101, 23.372], [6.69, 7.746, 19.259], [8.044, 9.603, 21.845], [7.234, 9.656, 19.727], [9.802, 0.266, 13.805], [1.339, 0.955, 19.198], [2.746, 4.295, 17.758], [5.374, 7.846, 22.936], [2.789, 6.096, 21.849], [9.478, 9.602, 23.373], [4.296, 6.156, 17.927], [1.416, 6.103, 23.321], [8.041, 2.602, 21.852], [9.049, 9.586, 15.983], [2.227, 4.541, 14.364], [2.192, 9.608, 19.638], [5.382, 10.32, 14.948], [5.48, 5.989, 19.562], [10.65, 6.224, 19.372], [8.177, 4.291, 17.809], [7.936, 6.039, 19.615], [9.478, 2.601, 23.38], [6.665, 6.1, 23.313], [1.417, 2.598, 23.324], [3.906, 4.347, 21.564], [10.908, 8.411, 17.548], [9.634, 2.976, 12.894], [8.284, 6.717, 16.147], [2.513, 7.063, 17.463], [3.663, 0.344, 12.672], [4.65, 4.009, 14.732], [9.513, 7.463, 13.43], [9.411, 2.233, 15.947], [4.046, 5.749, 15.888], [1.614, 1.908, 12.749], [7.846, 0.89, 15.189], [4.926, 5.537, 12.021], [8.509, 8.05, 18.34], [9.44, 9.365, 17.651], [0.642, 5.693, 13.186], [10.446, 1.426, 12.76], [4.854, 9.782, 13.385], [8.32, 6.652, 14.431], [6.278, 7.854, 11.191], [9.028, 4.982, 14.276], [4.863, 0.589, 18.08], [0.533, 8.934, 14.823]]}, "notes_on_the_results": {"known_limit": "Where our DFT code holds a lanthanide's 4f shell in the core, it uses pslibrary's PAW files with an added f projector. That projector was set by agreement with VASP, so a repeat in VASP isn't wholly independent. "}, "run_times": ["melt and quench of 2 cells with the learned potential PET-MAD, 64 runs (166 atoms): 2,229 to 7,440 s each on 4 vCPUs (AMD EPYC, Intel Xeon).", "r²SCAN relaxation in our DFT code, 127 runs (166 atoms): 146 to 2,264 s each on 16 vCPUs (AMD EPYC, Intel Xeon).", "HSE06 single point in our DFT code, 4 runs (166 atoms): 524 to 1,050 s each on 16 vCPUs (AMD EPYC, Intel Xeon)."]}